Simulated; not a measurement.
{"formula": "Sc11Pd4In9", "space_group": "Cmmm", "property": "magnetic ground state among collinear orders", "method": {"name": "r²SCAN", "program": "dft", "known_error": "On metals with no moment on V to Ni or in an f shell in our tests, it told rightly whether a magnet has a net moment or is an antiferromagnet in 4 of 7, gave moments to 7 of 18 that have no magnetic order, and made weak magnets' moments several times too large. Its competing phases and elements may have used any of our builds. Put on one zero, their energies agreed within 0.13 meV per atom in nine of ten, but about one magnetic run in fifty ended in another state."}, "notes": ["The moments are spins alone, and a site's is that within a sphere whose radius is about 0.4 of its atom's shortest bond.", "A label such as Sc1 counts that element's sites, in the structure's order."], "caution": "Some of these results are doubtful; see the notes after them.", "structure": {"cell": {"a": 14.057, "b": 21.078, "c": 3.39}, "sites": [["Sc", "2a", 0, 0, 0], ["Sc", "4g", 0.3081, 0, 0], ["Sc", "4i", 0, 0.1581, 0], ["Sc", "4i", 0, 0.3716, 0], ["Sc", "8p", 0.2419, 0.1721, 0], ["Pd", "8q", 0.152, 0.3986, 0.5], ["In", "2c", 0.5, 0, 0.5], ["In", "8q", 0.1066, 0.2609, 0.5], ["In", "8q", 0.1439, 0.0727, 0.5]], "relaxed_in": "r²SCAN", "starting_structure": "a calculated one from the Alexandria database"}, "values": {"magnetic_order": "ferromagnetic", "kind_of_order_is_decided_in_this_method": false, "net_moment_μB_per_formula_unit": 0.7, "magnetisation_T": 0.016, "site_moments_μB": {"Sc1": -0.1, "Sc3": 0.29}, "spin_polarisation_at_fermi_level_percent": -2, "list_of_orders": [{"order": "spins opposed in all of the Sc1–Sc3 pairs at 3.33 Å, none of the Sc3–Sc3 pairs at 6.67 Å and all at 8.02 Å", "energy_meV_per_magnetic_atom": -0.3}, {"order": "parallel spins", "energy_meV_per_magnetic_atom": 0}, {"order": "spins opposed in none of the Sc3–Sc3 pairs at 6.67 Å and half at 8.02 Å", "energy_meV_per_magnetic_atom": 0.7}]}, "ground_state": {"method": "r²SCAN", "program": "dft", "energy_above_hull_meV_per_atom": 2}, "notes_on_the_results": {"notes": ["By their coarse meshes of k-points, the list's energies can be several meV off.", "The polarisation is averaged over about 0.1 eV, and is negative since it favours the minority spin.", "The magnetic order is undecided, since the lowest states are too close to rank with confidence. One of them has opposed spins and no net moment, and the values are for another. DFT often gives a metal weak moments that the real one lacks, so this one's may not be real.", "This is the lowest state found from 15 collinear starts. The list's distances and energies, per magnetic atom, are from rougher runs with fewer k-points, on the structure relaxed from parallel spins. With the full k-points, and relaxed only where that promised a gain, the best other state (spins opposed in none of the Sc3–Sc3 pairs at 6.67 Å and half at 8.02 Å) lies 0.8 meV per magnetic atom higher. The list leaves out further states, from +4.0 up. The atoms that count as magnetic here are 2/11 of the Sc."]}}